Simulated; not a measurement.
{"formula": "Cu4TiTe4", "space_group": "I-42m", "property": "band gap under pressure", "method": {"name": "r²SCAN, from cells of slightly less and more volume with the shape and atoms relaxed, at 0 K", "program": "dft", "known_error": "In our tests of r²SCAN on nine mostly stiff crystals without moments, the gap's dE/d ln V was on average 1.0 eV from the measured one and its dE/dP 7 meV per GPa, though a soft crystal's error per GPa can be many times that."}, "notes": ["The slopes leave out spin–orbit coupling, which can change them.", "The remaining notes are on the crystal's structure and ground state.", "r²SCAN puts Cu's and Ag's filled d levels too high, so such a compound's gap is typically 0.6 to 1.1 eV too narrow, and can close."], "caution": "Some of these results are doubtful; see the notes after them.", "structure": {"cell": {"a": 5.959, "c": 12.052}, "sites": [["Cu", "4c", 0, 0.5, 0], ["Cu", "4e", 0, 0, 0.2367], ["Ti", "2a", 0, 0, 0], ["Te", "8i", 0.2426, 0.2426, 0.3745]], "relaxed_in": "r²SCAN", "starting_structure": "a calculated one, made by putting other elements into a structure from the Materials Project or the Crystallography Open Database and relaxing it with the learned potential PET-OMat"}, "values": {"gap_slope_with_pressure_meV_per_GPa": -21.1, "gap_slope_with_log_volume_eV": 1.2, "least_direct_gap_slope_with_log_volume_eV": -0.27, "hydrostatic_bulk_modulus_GPa": 56.9}, "ground_state": {"method": "r²SCAN", "program": "dft", "energy_above_hull_meV_per_atom": 0, "band_gap_eV": 1.08, "band_gap_with_spin_orbit_eV": 1.01, "magnetic_order": "none"}, "notes_on_the_results": {"notes": ["With 2% less and more volume (steps of 0.02 in ln V), and the shape and atoms relaxed, the pressure changes by +1.20 and −1.08 GPa, which is a bulk modulus of 56.9 GPa. Each 1% of volume changes a by 0.36% and c by 0.28%.", "The r²SCAN gap changes by −25 meV when squeezed and by +23 meV when stretched, so dE/d ln V is 1.20 eV and dE/dP is −21.1 meV per GPa.", "The least direct gap changes by +5 meV when squeezed and by −6 meV when stretched, so its dE/d ln V is −0.27 eV and its dE/dP is 4.8 meV per GPa.", "A slope of under 1 eV in the volume is within the method's error, so even its sign is unsure."]}, "run_times": {"this_property": ["r²SCAN relaxation in a fixed cell, 2 runs (9 atoms, 200 k-points, 3 steps): 30 to 53 s each on 4 vCPUs (AMD EPYC).", "r²SCAN relaxation in a fixed cell, 3 runs (9 atoms, 200 k-points): from 9 s (1 step) to 17 s (4 steps) on 16 vCPUs (AMD EPYC), summing to 40 s.", "r²SCAN single point with band energies, 3 runs (9 atoms, 75 k-points, bands at 39 k-points): 17 to 24 s each on 4 vCPUs (AMD EPYC), summing to 60 s.", "Together these used 20 vCPU-minutes."]}}